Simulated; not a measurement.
{"formula": "Ra2ZnTeO6", "space_group": "Fm-3m", "property": "relaxed structure and formation energy", "method": {"name": "r²SCAN", "program": "dft", "known_error": "On oxides and halides in our tests, it missed measured formation enthalpies by 0.07 eV per atom and volumes by 1% on average."}, "notes": ["A learned potential took the relaxation's first steps, and DFT finished it. No distortion of lower symmetry was looked for, except any that an order of spins or orbitals brings, so the crystal may be unstable against one.", "The values with spin–orbit coupling rest on a further run, with no atom moved. All the others leave it out.", "The hull is built from a list of measured and predicted phases of these elements, in the same method. Most of those were relaxed by a learned potential and then loosely by DFT, which in a few left the potential's cell as it was.", "The formation energy is relative to bcc Ra, hcp Zn, trigonal Te and O₂ molecules.", "Our list of phases has no other structure of this formula, so none was compared.", "Nearly all the compounds of Ra from which the hull is built are copies of like elements' compounds, so a missing competing phase is likelier than usual.", "Radium has no stable isotope, so this crystal is radioactive.", "The gap of an oxide of Zn, Cd, In or tetravalent Sn in r²SCAN is often half the real one."], "values": {"formation_energy_eV_per_atom": -2.101, "energy_above_hull_meV_per_atom": 0, "cohesive_energy_eV_per_atom": 4.47, "band_gap_eV": 1.18, "gap_is_direct": true, "least_direct_gap_eV": 1.18, "density_g_per_cm3": 8.67, "volume_Å3_per_atom": 14.19, "magnetic_order": "none", "formation_energy_with_spin_orbit_eV_per_atom": -2.092, "band_gap_with_spin_orbit_eV": 1.19, "least_direct_gap_with_spin_orbit_eV": 1.19, "dimensions_of_bonding": 3, "is_polar": false, "nearest_neighbours_Å": {"Te–O": 1.96, "Zn–O": 2.18, "Ra–O": 2.93}, "neighbours": {"Ra": "12 O at 2.93 Å [RaO₁₂ cuboctahedron]", "Zn": "6 O at 2.18 Å [ZnO₆ octahedron]", "Te": "6 O at 1.96 Å [TeO₆ octahedron]", "O": "1 Te at 1.96 Å, 1 Zn at 2.18 Å (Te–O–Zn 180°) and 4 Ra at 2.93 Å"}, "shortest_distances_of_other_pairs_Å": {"Ra–Zn": 3.59}, "lowest_mixture_of_other_formulas": [{"formula": "Ra3Te2O9", "space_group": "P6_3/mmc", "share_of_atoms": 0.467, "formation_energy_eV_per_atom": -2.101, "structure_is_by_analogy": true}, {"formula": "Ra3TeO6", "space_group": "P2_1/c", "share_of_atoms": 0.333, "formation_energy_eV_per_atom": -2.363, "structure_is_by_analogy": true}, {"formula": "ZnO", "space_group": "P6_3mc", "share_of_atoms": 0.2, "formation_energy_eV_per_atom": -1.636, "structure_is_from": "the Materials Project"}], "energy_above_that_mixture_meV_per_atom": -6}, "structure": {"cell": {"a": 8.279}, "sites": [["Ra", "8c", 0.25, 0.25, 0.25], ["Zn", "4a", 0, 0, 0], ["Te", "4b", 0.5, 0.5, 0.5], ["O", "24e", 0.2638, 0, 0]], "relaxed_in": "r²SCAN", "before_relaxation": {"source": "a guess, made by putting other elements into another crystal's structure, with its cell estimated from like compounds, by learned potentials and a fit to DFT's volumes", "space_group": "Fm-3m", "cell": {"a": 8.32}, "sites": [["Ra", "8c", 0.25, 0.25, 0.25], ["Zn", "4a", 0, 0, 0], ["Te", "4b", 0.5, 0.5, 0.5], ["O", "24e", 0.2619, 0, 0]]}}, "notes_on_the_results": {"notes": ["Through its 12 O, Ra shares faces with 6 Ra, 4 Zn and 4 Te, and corners with 12 Ra. Through its 6 O, Zn shares faces with 8 Ra, and corners with 6 Te. Through its 6 O, Te shares faces with 8 Ra, and corners with 6 Zn.", "The relaxed crystal is itself among the listed phases, one built by analogy with a form of Ba₂ZnTeO₆.", "No moments survive from a start with parallel spins.", "The band gap is direct, at Γ."]}, "run_times": {"relaxation_and_ground_state": ["The learned potential PET-MAD, first guess at the structure, which DFT may not use (10 atoms): 15 s on 4 vCPUs (AMD EPYC).", "r²SCAN single point, 3 runs (10 atoms): from 6 s (7×7×7 k-mesh) to 8 s (4×4×4 k-mesh, spin-polarised) on 4 vCPUs, summing to 20 s.", "r²SCAN relaxation (10 atoms, 4×4×4 k-mesh, 5 steps): 18 s on 4 vCPUs (Intel Xeon).", "r²SCAN single point with band energies, 2 runs (10 atoms, 4×4×4 k-mesh): 3 s (bands at 2 k-points) and 11 s (bands at 32 k-points) on 4 vCPUs.", "r²SCAN+SOC single point with band energies (10 atoms, 4×4×4 k-mesh, bands at 6 k-points): 26 s on 4 vCPUs (AMD EPYC).", "Together these used 6.2 vCPU-minutes."]}}